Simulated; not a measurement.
{"formula": "BiGaTeO6", "space_group": "P-31c", "property": "refractive index and optical absorption", "method": {"name": "r²SCAN by independent particles, moved to HSE06's gap, without excitons, local fields, phonons or spin–orbit coupling", "program": "dft", "known_error": "In our tests on 54 crystals with direct gaps over 1.2 eV, it missed the refractive index measured below the gap by 3% on average, while Abbe numbers were about a quarter too high, and absorption near the edge was often only half the measured."}, "notes": ["If p, d or f levels of Bi and Te form a band edge, spin–orbit coupling mixes them, which can shrink the spread between polarisations.", "The onsets share the error of HSE06's gap. In our tests on 56 compounds of Tl, Pb or Bi, HSE06 without spin–orbit coupling missed the measured gap by 0.5 eV on average, and was usually too wide.", "The remaining notes are on the crystal's structure and ground state.", "With spin–orbit coupling a gap in r²SCAN is usually too narrow, so it needn't be nearer the real one than the gap without."], "caution": "Some of these results are doubtful; see the notes after them.", "structure": {"cell": {"a": 5.164, "c": 10.015}, "sites": [["Bi", "2b", 0, 0, 0], ["Ga", "2c", "1/3", "2/3", 0.25], ["Te", "2d", "2/3", "1/3", 0.25], ["O", "12i", 0.0075, 0.3743, 0.6427]], "relaxed_in": "r²SCAN", "starting_structure": "a calculated one from the Alexandria database"}, "values": {"refractive_index_at_long_wavelengths": 2.09, "electronic_permittivity": 4.39, "refractive_index_at_589_nm": 2.16, "refractive_index_at_589_nm_by_polarisation": {"across c": 2.15, "along c": 2.16}, "birefringence_at_long_wavelengths": 0.006, "birefringence_at_589_nm": 0.01, "abbe_number": 24, "onset_of_direct_absorption_at_1_per_μm_eV": 3.97, "onset_above_band_gap_eV": 0.44, "onset_of_direct_absorption_at_10_per_μm_eV": 4.29, "direct_absorption_at_589_nm_per_μm": 0, "efficiency_of_an_ideal_solar_cell_0.5_μm_thick_by_direct_absorption_percent": 0.0}, "ground_state": {"method": "r²SCAN", "program": "dft", "energy_above_hull_meV_per_atom": 0, "magnetic_order": "none"}, "notes_on_the_results": {"notes": ["Every transition is moved up by 0.77 eV, which makes the least direct gap 3.94 eV, as in HSE06. The band gap in HSE06 is 3.53 eV, and without phonons nothing is absorbed between the two.", "The transition across r²SCAN's least direct gap, at Γ, is allowed: its Kane energy 2|p|²/m is 2.15 eV, as a mean over polarisations (0.00 across c and 6.5 along c).", "Some polarisation reaches 1 per μm at 3.94 eV, and at 4.12 eV all of them do, a spread of 0.18 eV. By axis, it is first reached at 4.12 eV across c and 3.94 eV along c.", "Up to 11 eV, the mean ε₂, smoothed, has peaks of 2.9 at 4.7 eV, 6.1 at 6.0 eV, 4.7 at 7.7 eV and 4.2 at 10.6 eV.", "Spin–orbit coupling, which is left out, narrows the least direct gap by 0.60 eV, and may move the onsets by as much. A solar cell's efficiency could be far from this one.", "The remaining notes are on the crystal's structure and ground state.", "Without spin–orbit coupling, a wide gap in r²SCAN of an oxide of Bi is typically within about 10% of the measured edge of absorption."]}, "run_times": {"this_property": ["HSE06 single point with band energies (18 atoms, 48 k-points, bands at 2 k-points): 22 s on 16 vCPUs (AMD EPYC).", "r²SCAN single point with independent-particle optics, 2 runs (18 atoms, 75 k-points): 14 s (1 k-point for the optics, 28 empty bands) and 3.8 min (52 empty bands) on 4 vCPUs (AMD EPYC).", "Together these used 22 vCPU-minutes."]}}